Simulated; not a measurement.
{"material": "amorphous Si₈₇N₁₃ at 2.555 g/cm³", "family": "covalent amorphous films", "design": {"base": "Si", "second": "N", "second_percent": 13, "third": null, "third_percent": 0, "fourth": null, "fourth_percent": 0, "packing": 105}, "nominal_atomic_percent": {"N": 13.0, "Si": 87.0}, "method": "One cell of this glass, which learned potentials quenched from the melt and DFT then relaxed. One cell's values scatter about the glass's. Springs hindered gas molecules from forming while it was hot, and where there is Si they also hinder any O from bonding to C or H. The density is an input. So fast a quench leaves far more dangling bonds than a real film has, and the composition may really crystallise or unmix. VASP then calculated the cells in r²SCAN+rVV10 at one k-point, without spin. A cell counts as relaxed if no force is over 0.15 eV/Å. A learned potential proposes how the ions follow a strain or a field, and directions in which it slides are pinned. That can leave one cell's modulus a fifth too high. The moduli are Voigt's averages, an upper bound. Neighbours are counted within 0.4 Å of the sum of their covalent radii but not across four-membered rings, and their means are over the atoms other than hydrogen. The mean bond length averages each kind of bond's median, and leaves out bonds to hydrogen. The formation energy is from the elements' crystals and molecules, whose runs had their own cutoff and k-meshes, with no correction. The electrons' responses are plain r²SCAN's. The spectrum is of independent electrons on a finer mesh, with the empty bands raised by HSE06's shift. The index is at 633 nm, from ε∞ in a finite field, with that spectrum's dispersion. A defect's absorption can pull a cell's index below √ε∞.", "check_against_measurements": {"summary": "Against measurements on deposited films, at their measured densities, this method's mean error, and its root-mean-square error in a change, were: Young's modulus 15% high and 31% (9 cases, and 4 with no value); index 31% high and 76% (10 cases, and 7 with no value); dielectric constant κ 4% low and 23% (13 cases, and 1 with no value). Over amorphous materials of all sorts, they were 1% high and 2% for 50 bond lengths, and 1% high and 13% for 53 coordination numbers. The index did no better than predicting no change. No formation energy or thermal conductivity was compared.", "properties": {"Young's modulus": {"bar": "missed, with an error in a change of 31%, against a bar of 22% and 143% for predicting no change", "least_change_taken_as_resolved": "37%"}, "dielectric constant κ": {"bar": "missed, with an error in a change of 23%, against a bar of 15% and 40% for predicting no change", "least_change_taken_as_resolved": "27%"}, "mean bond length": {"bar": "missed, with an error in a change of 2.7% among films, against a bar of 2% and 22% for predicting no change", "least_change_taken_as_resolved": "4%"}, "mean coordination number": {"bar": "missed, with an error in a change of 13% (15% among films), against a bar of 10% and 69% for predicting no change", "least_change_taken_as_resolved": "17%"}}, "failed": {"refractive index": "an error in a change of 76%, against a bar of 3.5% and 18% for predicting no change"}}, "atoms_in_the_cell": {"N": 12, "Si": 85}, "density_g_per_cm3": 2.555, "youngs_modulus_gpa": 134.61, "mean_coordination": 3.876, "mean_bond_length_angstrom": 2.239, "formation_energy_ev_per_atom": 0.06, "pressure_gpa": 1.006, "bulk_modulus_gpa": 90.957, "shear_modulus_gpa": 53.7, "hse06_gap_between_levels_at_gamma_ev": 0.372, "failures": ["It gave no response to a field. Its ε∞ was very uneven or far too large, as a level in the gap can make it, and is left out."], "structure_from_the_learned_potential": {"cubic_cell_side_angstrom": 11.842, "positions_angstrom": {"N": [[5.611, 7.123, 6.857], [8.391, 11.461, 6.193], [8.696, 6.744, 9.456], [4.801, 0.062, 10.841], [8.261, 4.424, 7.96], [6.8, 9.225, 5.43], [8.423, 7.125, 6.613], [10.631, 5.776, 7.507], [8.963, 10.342, 3.757], [8.905, 9.441, 10.393], [7.203, 8.911, 8.331], [6.442, 11.489, 3.821]], "Si": [[3.523, 2.263, 6.273], [3.558, 10.372, 5.424], [2.306, 6.879, 10.728], [9.879, 8.251, 6.087], [7.628, 10.675, 4.823], [4.065, 9.422, 9.288], [0.08, 5.731, 8.661], [10.21, 2.795, 0.85], [7.839, 8.202, 9.81], [5.664, 5.13, 10.311], [9.687, 0.873, 9.959], [9.854, 10.47, 9.327], [6.738, 2.53, 5.116], [5.396, 3.671, 6.622], [5.067, 6.774, 3.647], [7.687, 1.934, 10.606], [8.926, 1.601, 2.365], [3.417, 3.852, 2.226], [3.891, 7.712, 0.421], [11.077, 4.422, 10.296], [7.1, 4.278, 1.856], [1.261, 2.077, 9.012], [0.461, 9.173, 0.031], [10.017, 11.609, 3.179], [3.645, 5.619, 9.224], [5.744, 5.785, 5.676], [3.695, 11.116, 7.645], [11.223, 0.974, 11.704], [1.506, 6.044, 5.406], [3.281, 6.259, 2.225], [1.459, 11.731, 8.23], [10.896, 6.21, 2.358], [8.783, 6.911, 3.15], [8.286, 3.391, 3.652], [1.933, 4.249, 8.301], [0.031, 2.952, 4.939], [6.766, 3.841, 8.663], [11.661, 0.637, 4.621], [4.199, 7.445, 7.883], [9.842, 8.847, 3.86], [9.851, 4.208, 5.164], [1.871, 3.831, 6.03], [1.664, 1.253, 11.192], [11.097, 6.225, 5.882], [4.771, 3.211, 11.285], [3.231, 11.204, 11.137], [11.774, 4.249, 1.601], [9.23, 3.119, 7.2], [3.454, 0.687, 4.486], [5.728, 10.42, 10.902], [7.745, 1.187, 6.708], [6.97, 8.168, 6.801], [10.869, 10.904, 1.078], [6.289, 10.349, 8.724], [5.569, 1.152, 3.716], [5.7, 0.59, 7.822], [1.581, 0.713, 3.087], [7.255, 0.935, 0.909], [9.403, 5.914, 10.873], [1.405, 9.534, 5.613], [10.494, 7.513, 0.442], [5.492, 2.574, 1.691], [3.616, 9.952, 1.29], [9.169, 9.46, 0.295], [8.096, 5.923, 5.179], [5.635, 10.313, 2.702], [10.814, 2.56, 8.855], [0.327, 10.038, 9.642], [1.183, 6.826, 3.229], [6.778, 6.586, 1.939], [9.672, 10.472, 7.004], [0.431, 8.988, 3.59], [5.277, 8.949, 4.494], [1.108, 4.963, 11.552], [6.159, 7.184, 11.509], [2.582, 3.247, 0.114], [8.37, 3.954, 11.763], [0.024, 11.175, 6.497], [1.355, 3.067, 2.98], [1.393, 10.357, 1.965], [8.987, 5.992, 7.954], [7.083, 10.385, 0.925], [5.474, 1.425, 9.972], [2.095, 7.736, 6.911], [1.018, 7.848, 9.008]]}}, "structure_relaxed_by_dft": {"cubic_cell_side_angstrom": 11.842, "positions_angstrom": {"N": [[5.613, 7.136, 6.868], [8.368, 11.457, 6.198], [8.719, 6.743, 9.44], [4.833, 0.067, 10.934], [8.252, 4.406, 7.971], [6.798, 9.212, 5.429], [8.442, 7.117, 6.605], [10.634, 5.716, 7.49], [8.941, 10.349, 3.745], [8.968, 9.432, 10.407], [7.234, 8.907, 8.331], [6.392, 11.472, 3.838]], "Si": [[3.532, 2.204, 6.339], [3.555, 10.372, 5.38], [2.223, 6.945, 10.796], [9.916, 8.251, 6.106], [7.61, 10.67, 4.824], [4.0, 9.421, 9.296], [0.084, 5.722, 8.643], [10.19, 2.772, 0.874], [7.876, 8.214, 9.808], [5.656, 5.17, 10.261], [9.672, 0.886, 10.002], [9.873, 10.494, 9.33], [6.735, 2.545, 5.129], [5.373, 3.694, 6.617], [5.075, 6.767, 3.628], [7.661, 2.006, 10.572], [8.882, 1.6, 2.393], [3.346, 3.851, 2.24], [3.935, 7.714, 0.397], [11.083, 4.421, 10.28], [7.112, 4.283, 1.873], [1.279, 2.107, 8.983], [0.657, 8.87, 11.705], [9.991, 11.648, 3.214], [3.601, 5.685, 9.242], [5.73, 5.798, 5.667], [3.708, 11.111, 7.613], [11.24, 0.986, 11.714], [1.525, 6.014, 5.37], [3.283, 6.273, 2.214], [1.479, 11.786, 8.165], [10.906, 6.209, 2.353], [8.797, 6.912, 3.159], [8.287, 3.4, 3.683], [1.954, 4.279, 8.293], [0.068, 2.964, 4.992], [6.719, 3.832, 8.634], [11.651, 0.654, 4.643], [4.185, 7.483, 7.86], [9.824, 8.852, 3.886], [9.845, 4.209, 5.161], [1.931, 3.816, 6.038], [1.671, 1.278, 11.166], [11.106, 6.207, 5.866], [4.812, 3.241, 11.268], [3.25, 11.222, 11.164], [11.75, 4.222, 1.636], [9.21, 3.105, 7.195], [3.423, 0.709, 4.468], [5.775, 10.406, 10.936], [7.697, 1.178, 6.726], [6.989, 8.159, 6.801], [10.932, 10.968, 1.16], [6.24, 10.294, 8.743], [5.56, 1.163, 3.738], [5.668, 0.594, 7.865], [1.539, 0.674, 3.073], [7.208, 0.982, 0.915], [9.406, 5.891, 10.852], [1.391, 9.538, 5.585], [10.512, 7.47, 0.411], [5.461, 2.637, 1.718], [3.571, 9.947, 1.293], [9.272, 9.475, 0.318], [8.07, 5.897, 5.174], [5.633, 10.276, 2.693], [10.812, 2.548, 8.859], [0.347, 10.051, 9.601], [1.189, 6.837, 3.218], [6.802, 6.601, 1.931], [9.641, 10.457, 7.024], [0.399, 8.98, 3.584], [5.265, 8.927, 4.507], [1.082, 4.952, 11.583], [6.189, 7.194, 11.488], [2.612, 3.267, 0.084], [8.373, 3.959, 11.776], [0.005, 11.159, 6.496], [1.316, 3.018, 3.005], [1.292, 10.304, 1.909], [8.986, 5.964, 7.941], [7.158, 10.428, 0.951], [5.498, 1.419, 10.015], [2.118, 7.73, 6.838], [0.998, 7.874, 8.919]]}}, "run_times": ["melt and quenches on learned NEPs in LAMMPS, and an anneal on PET-MAD-S 1.6, 6 runs (97 to 104 atoms): 2,373 to 6,243 s each on 4 vCPUs (AMD EPYC, Intel Xeon).", "r²SCAN+rVV10 relaxation in VASP, 6 runs (97 to 104 atoms): 362 to 952 s each on 16 vCPUs (AMD EPYC, Intel Xeon).", "r²SCAN response to a field in VASP, with no result, 2 runs: 66 to 132 s each on 16 vCPUs (Intel Xeon).", "r²SCAN+rVV10 elastic constants in VASP, 6 runs (97 to 104 atoms): 795 to 2,028 s each on 16 vCPUs (AMD EPYC, Intel Xeon).", "HSE06 levels in VASP, 4 runs (97 to 104 atoms): 103 to 188 s each on 16 vCPUs (AMD EPYC, Intel Xeon).", "r²SCAN optical spectrum in VASP, 4 runs (97 to 104 atoms): 498 to 670 s each on 16 vCPUs (AMD EPYC, Intel Xeon).", "r²SCAN response to a field in VASP, 2 runs (97 atoms): 2,117 to 2,735 s each on 16 vCPUs (AMD EPYC).", "r²SCAN+rVV10 force constants in VASP, 2 runs (97 atoms): 480 to 900 s each on 16 vCPUs (AMD EPYC, Intel Xeon)."]}